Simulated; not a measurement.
{"formula": "CsAgCl2", "space_group": "P4/nmm", "property": "refractive index and optical absorption", "method": {"name": "r²SCAN+rVV10 by independent particles, moved to HSE06's gap, without excitons, local fields, phonons or spin–orbit coupling", "program": "dft", "known_error": "In our tests on 54 crystals with direct gaps over 1.2 eV, it missed the refractive index measured below the gap by 3% on average, while Abbe numbers were about a quarter too high, and absorption near the edge was often only half the measured."}, "notes": ["The onsets share the error of HSE06's gap. In our tests on 80 compounds of Cu or Ag, HSE06 missed the measured gap by 0.35 eV on average, and was usually too narrow.", "The remaining notes are on the crystal's structure and ground state.", "r²SCAN+rVV10 puts Cu's and Ag's filled d levels too high, so such a compound's gap is typically 1 to 2 eV too narrow, and can close."], "values": {"refractive_index_at_long_wavelengths": 1.76, "electronic_permittivity": 3.11, "refractive_index_at_589_nm": 1.79, "birefringence_at_long_wavelengths": 0.004, "birefringence_at_589_nm": 0.002, "abbe_number": 35, "onset_of_direct_absorption_at_1_per_μm_eV": 4.44, "onset_above_band_gap_eV": 0.65, "onset_of_direct_absorption_at_10_per_μm_eV": 5.7, "direct_absorption_at_589_nm_per_μm": 0, "efficiency_of_an_ideal_solar_cell_0.5_μm_thick_by_direct_absorption_percent": 0.0}, "structure": {"origin_choice": 2, "cell": {"a": 5.001, "c": 9.742}, "sites": [["Cs", "2c", 0.25, 0.25, 0.2917], ["Ag", "2c", 0.25, 0.25, 0.8976], ["Cl", "2a", 0.75, 0.25, 0], ["Cl", "2c", 0.25, 0.25, 0.6408]], "relaxed_in": "r²SCAN+rVV10", "starting_structure": "a calculated one from the Materials Project"}, "ground_state": {"method": "r²SCAN+rVV10", "program": "dft", "energy_above_hull_meV_per_atom": 0, "magnetic_order": "none"}, "notes_on_the_results": {"notes": ["Every transition is moved up by 0.94 eV, which makes the least direct gap 4.12 eV, as in HSE06. The band gap in HSE06 is 3.79 eV, and without phonons nothing is absorbed between the two.", "The transition across r²SCAN+rVV10's least direct gap, at Γ, is weak: its Kane energy 2|p|²/m is 0.77 eV, as a mean over polarisations (0.00 across c and 2.3 along c). The first transition at that point whose mean Kane energy is 1 eV or more lies 0.51 eV higher.", "Direct absorption that is under 1 per μm, but can still matter in a thick piece, begins at the least direct gap of 4.12 eV.", "Some polarisation reaches 1 per μm at 4.15 eV, and at 4.49 eV all of them do, a spread of 0.34 eV. By axis, it is first reached at 4.49 eV across c and 4.15 eV along c.", "Up to 11 eV, the mean ε₂, smoothed, has peaks of 1.6 at 7.0 eV, 4.1 at 8.5 eV and 4.3 at 9.4 eV."]}, "run_times": {"this_property": ["HSE06 single point with band energies (8 atoms, 75 k-points, bands at 3 k-points): 24 s on 16 vCPUs (AMD EPYC).", "r²SCAN+rVV10 single point with independent-particle optics, 2 runs (8 atoms, 64 k-points): 13 s (1 k-point for the optics, 19 empty bands) and 93 s (44 empty bands) on 4 vCPUs (AMD EPYC).", "Together these used 13 vCPU-minutes."]}}